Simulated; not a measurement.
{"formula": "SrY5In6", "space_group": "Immm", "property": "orbital make-up of the electronic states", "method": {"name": "r²SCAN, with Löwdin's projections of the states", "program": "our DFT code", "known_error": "In our tests on 61 crystals, our DFT code and VASP agreed within 0.05 eV on a centre and 1 point on a share nine times in ten, but another choice of orbitals often changes a share by 10 to 60% of itself, and typically moves a centre by 0.1 eV, or by 0.3 for an early metal's d and 0.7 for a metal's p."}, "notes": ["Our DFT code projects the states on free atoms' orbitals, made orthogonal by Löwdin's method, and our own script averages over energy, so counts and shares are approximate.", "A shell's centre is the mean energy of the middle 80% of its filled states, over all its element's atoms, and its marks are the means around their 10% and 90% points. Its count includes its share of the bonds, so a formally empty shell has one too.", "Energies are from the Fermi level, and states are counted down to −17 eV. A shell may have gaps between its marks, so its centre is a mean and needn't be a level. Weight in a distant band can pull a mark far out, and the centre too.", "Densities of states are of both spins, and are converged to about 5%, except beside narrow peaks and in dips. Those at the Fermi level are averaged over about 0.1 eV, so beside a steep edge they take in its tail.", "The rest of the states lies in shells that aren't named, such as most elements' outer s, or in no orbital, as between the atoms. Most metals' empty p shells aren't projected on, so their neighbours' counts and shares take in part of that weight.", "The empty d shell of Sr is projected on for the shares, and not for the counts.", "The d shells of Sr and Y are wide enough to take in part of the neighbours' states, so their weight in the filled states and at the Fermi level can be too high.", "These states are calculated without spin–orbit coupling, which would split In 5p."], "values": {"filled_shells": {"Y 4d": {"electrons_per_atom": 2.1, "centre_eV": -1.98, "lower_mark_eV": -5.6, "upper_mark_eV": -0.2}, "In 5s": {"electrons_per_atom": 1.2, "centre_eV": -5.79, "lower_mark_eV": -7.2, "upper_mark_eV": -3.1}, "In 5p": {"electrons_per_atom": 2.3, "centre_eV": -2.09, "lower_mark_eV": -5.0, "upper_mark_eV": -0.6}}, "states_at_the_fermi_level_per_eV_per_atom": 0.47, "mean_states_per_eV_per_atom_in_ranges_from_the_fermi_level": {"−1.5 to 0 eV": 0.56, "−0.3 to 0 eV": 0.55, "0 to 0.3 eV": 0.48, "0 to 1.5 eV": 0.99}, "shares_at_the_fermi_level_percent": {"Y 4d": 61, "In 5p": 24, "Sr 4d": 5, "In 5s": 5, "the rest": 5}, "states_at_the_fermi_level_per_eV_per_atom_of_its_element": {"Sr 4d": 0.3, "Y 4d": 0.7, "In 5s": 0.047, "In 5p": 0.23}}, "structure": {"cell": {"a": 5.377, "b": 7.572, "c": 16.126}, "sites": [["Sr", "2a", 0, 0, 0], ["Y", "2d", 0.5, 0, 0.5], ["Y", "4i", 0, 0, 0.3301], ["Y", "4j", 0.5, 0, 0.1592], ["In", "4h", 0, 0.2312, 0.5], ["In", "8l", 0, 0.2593, 0.1711]], "relaxed_in": "r²SCAN", "starting_structure": "a calculated one from the Alexandria database"}, "ground_state": {"method": "r²SCAN", "program": "our DFT code", "energy_above_hull_meV_per_atom": 34, "magnetic_order": "none"}, "notes_on_the_results": {"notes": ["Within 1.5 eV of the Fermi level the density of states, per eV and atom and averaged over about 0.1 eV, is highest (1.57) at +1.00 eV. Within 1.5 eV of the Fermi level it is lowest (0.47) at +0.10 eV."]}, "run_times": {"this_property": ["Our DFT code, r²SCAN single point with density of states, 2 runs (12 atoms, 7×7×7 k-mesh, 13×13×13 k-mesh for the density of states): 68 to 73 s each on 16 vCPUs (AMD EPYC).", "Of these, the runs added for the analysis of the shells (methods run: r²SCAN) used 18 vCPU-minutes.", "Of these, the runs added for the analysis of the Fermi level (methods run: r²SCAN) used 19 vCPU-minutes.", "A calculation may also rest on runs that weren't added for it."]}}